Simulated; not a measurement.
{"formula": "K2Co3(SO4)3(OH)2·2H2O", "space_group": "Cmc2_1", "property": "refractive index and optical absorption", "method": {"name": "r²SCAN+U by independent particles, moved to HSE06's gap, without excitons, local fields, phonons or spin–orbit coupling", "program": "dft", "known_error": "We have no test on magnets, and in our tests on 54 other crystals with direct gaps over 1.2 eV, it missed the refractive index measured below the gap by 3% on average."}, "notes": ["In a magnet one shift for all transitions is crude, and those within an ion's own shell, which colour many such crystals, are missing.", "The onsets share the error of HSE06's gap. In our tests on 44 magnetic insulators of 3d metals, HSE06 missed the measured gap, mostly an edge of absorption, by 0.7 eV on average, and was usually too wide.", "Coordinates of k are in the reciprocal axes of the conventional cell.", "The remaining notes are on the crystal's structure and ground state.", "In our tests on oxides, the gap in r²SCAN with a U missed measured ones by 0.5 eV on average, and was about as often too wide as too narrow.", "r²SCAN+U can choose the wrong magnetic order, or give one to a crystal that really has none."], "caution": "The crystal's structure or ground state is in some doubt; see the notes after the results.", "values": {"refractive_index_at_long_wavelengths": 1.62, "electronic_permittivity": 2.61, "refractive_index_at_589_nm": 1.63, "refractive_index_at_589_nm_by_polarisation": {"along a": 1.64, "along b": 1.62, "along c": 1.63}, "birefringence_at_long_wavelengths": 0.012, "birefringence_at_589_nm": 0.013, "abbe_number": 66, "onset_of_direct_absorption_at_1_per_μm_eV": 5.23, "onset_above_band_gap_eV": 0.43, "onset_of_direct_absorption_at_10_per_μm_eV": 7.26, "direct_absorption_at_589_nm_per_μm": 0, "efficiency_of_an_ideal_solar_cell_0.5_μm_thick_by_direct_absorption_percent": 0.0}, "structure": {"cell": {"a": 17.808, "b": 7.582, "c": 9.752}, "sites": [["K", "8b", 0.1928, 0.0462, 0], ["Co", "4a", 0, 0.1976, 0.2626], ["Co", "8b", 0.0862, 0.4663, 0.5472], ["H", "4a", 0, 0.2024, 0.5126], ["H", "4a", 0, 0.4718, 0.7623], ["H", "8b", 0.0868, 0.1734, 0.7061], ["H", "8b", 0.1662, 0.2626, 0.7118], ["S", "4a", 0, 0.1822, 0.9419], ["S", "8b", 0.1755, 0.3031, 0.2751], ["O", "4a", 0, 0.0625, 0.0619], ["O", "4a", 0, 0.0782, 0.8125], ["O", "4a", 0, 0.312, 0.4614], ["O", "4a", 0, 0.4528, 0.1826], ["O", "8b", 0.0682, 0.2932, 0.942], ["O", "8b", 0.1168, 0.1628, 0.2684], ["O", "8b", 0.1239, 0.2353, 0.6506], ["O", "8b", 0.1598, 0.4264, 0.3882], ["O", "8b", 0.1778, 0.3985, 0.142], ["O", "8b", 0.2485, 0.2177, 0.2995]], "relaxed_in": "r²SCAN+U (U = 2.3 eV on Co)", "starting_structure": "a measured one from the Crystallography Open Database"}, "ground_state": {"method": "r²SCAN+U", "program": "dft", "energy_above_hull_meV_per_atom": 0, "magnetic_order": "ferrimagnetic", "kind_of_order_is_decided_in_this_method": false}, "notes_on_the_results": {"notes": ["Every transition is moved up by 1.20 eV, which makes the least direct gap 4.86 eV, as in HSE06. The band gap in HSE06 is 4.79 eV, and without a phonon or the flip of a spin nothing is absorbed between the two.", "The transition across r²SCAN+U's least direct gap, at a point near k = (0, 0.27, 0), is weak: its Kane energy 2|p|²/m is 0.02 eV, as a mean over polarisations (0.00 along a, 0.00 along b and 0.05 along c). That is summed over the 2 transitions within about 0.03 eV of the lowest. The first transition at that point whose mean Kane energy is 1 eV or more lies 2.48 eV higher.", "Direct absorption that is under 1 per μm, but can still matter in a thick piece, begins at the least direct gap of 4.86 eV.", "Some polarisation reaches 1 per μm at 4.87 eV, and each has done so by 5.23 eV. But they don't all reach it at once until 5.42 eV. By axis, it is first reached at 5.21 eV along a, 5.22 eV along b and 4.87 eV along c.", "Up to 12 eV, the mean ε₂, smoothed by 0.1 eV, has peaks of 0.74 at 7.4 eV and 2.8 at 11.6 eV.", "The remaining notes are on the crystal's structure and ground state.", "The magnetic order is undecided, since the lowest states are too close to rank with confidence."]}, "run_times": {"this_property": ["HSE06 single point with band energies (60 atoms, 12 k-points, bands at 5 k-points, spin-polarised): 2.0 min on 32 vCPUs (AMD EPYC).", "r²SCAN+U single point with independent-particle optics (60 atoms, 72 k-points, 36-point k-mesh for the optics, 375 bands, k·p interpolation between the k-points, spin-polarised): 3.8 min on 16 vCPUs (AMD EPYC).", "r²SCAN+U single point with independent-particle optics (60 atoms, 72 k-points, 1 k-point for the optics, 124 empty bands, spin-polarised): 6.3 min on 16 vCPUs (AMD EPYC).", "Together these used 3.8 vCPU-hours."]}}